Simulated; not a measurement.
{"formula": "Mn7FeO10Cl3", "space_group": "Fm-3m", "property": "Bader charges", "method": {"name": "r²SCAN+U (U = 1.7 eV on Mn and 2.5 eV on Fe), with Bader's analysis of the density", "program": "our DFT code", "known_error": "In our tests on over 100 crystals, our DFT code's and VASP's mean charges of an element differed by 0.01 e in the median, and by about 0.3 e at most, in perchlorates, where our DFT code's match a calculation with all the electrons."}, "notes": ["Sites are numbered by element in the order of the structure's list, and are given only where an element's atoms differ by 0.05 e or more.", "A Bader charge is not an oxidation state: in a salt it's usually smaller, and in an alloy it also counts how the atoms share the space.", "Our own script averages the atoms' charges, and gives any maximum of the density on a bond between two like atoms of a non-metal or metalloid to those atoms.", "The remaining notes are on the crystal's structure and ground state.", "In our tests on oxides, the gap in r²SCAN with a U missed measured ones by 0.5 eV on average, and was about as often too wide as too narrow.", "r²SCAN+U can choose the wrong magnetic order, or give one to a crystal that really has none."], "caution": "The crystal's structure or ground state is in some doubt; see the notes after the results.", "structure": {"cell": {"a": 13.144}, "sites": [["Mn", "4a", 0, 0, 0], ["Mn", "4b", 0.5, 0.5, 0.5], ["Mn", "48h", 0, 0.1761, 0.1761], ["Fe", "8c", 0.25, 0.25, 0.25], ["O", "32f", 0.1006, 0.1006, 0.1006], ["O", "48g", 0.0955, 0.25, 0.25], ["Cl", "24e", 0.3037, 0, 0]], "relaxed_in": "r²SCAN+U (U = 1.7 eV on Mn and 2.5 eV on Fe)", "starting_structure": "a calculated one from the Materials Project"}, "values": {"mean_charges_e": {"Mn": 1.75, "Fe": 2.01, "O": -1.2, "Cl": -0.75}, "charges_of_unlike_sites_e": {"Mn1": 1.59, "Mn2": 1.48, "Mn3": 1.79, "O1": -1.25, "O2": -1.17}, "mean_basin_volumes_Å3": {"Mn": 9.2, "Fe": 7.7, "O": 12.9, "Cl": 27.7}}, "ground_state": {"method": "r²SCAN+U", "program": "our DFT code", "energy_above_hull_meV_per_atom": 0, "magnetic_order": "ferrimagnetic", "kind_of_order_is_decided_in_this_method": false}, "notes_on_the_results": {"notes": ["The remaining notes are on the crystal's structure and ground state.", "The magnetic order is undecided, since the lowest states are too close to rank with confidence.", "The gap depends on the order: in r²SCAN+U and on the same k-points, another state, with opposed spins and no net moment, has a gap that is 0.23 eV wider."]}, "run_times": {"this_property": ["Our DFT code, r²SCAN+U single point with Bader charges (42 atoms, 4×4×4 k-mesh, spin-polarised): 39 s on 16 vCPUs (AMD EPYC)."]}}